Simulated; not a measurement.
{"material": "amorphous Mg₀.₈Si₀.₂O₀.₇₃N₀.₃₁ on monolayer MoS₂", "family": "amorphous insulators on monolayer channels", "design": {"channel": "MoS2", "host": "Mg", "guest": "Si", "share": 0.2, "nitrogen": 0.3}, "what": "one periodic stack of amorphous Mg₀.₈Si₀.₂O₀.₇₃N₀.₃₁ and monolayer MoS₂, with two interfaces", "formula": "Mg58Mo12H8N24O56S24Si15", "method": "A stack is periodic, with one perfect trigonal prismatic sheet of 12 formula units between the two faces of a film of the insulator. The film was melted and quenched alone by the learned potential PET-MAD, with every mass set to 25 u, and four hydrogens on each face, which extra anions balance (two H₂O in an oxide). Restraints kept it within 21 Å, the anions apart, and each hydrogen on an anion near its face. That potential, with D3's dispersion, laid the sheet on the film and set the stack's height. Then r²SCAN+rVV10 relaxed its atoms for up to about eight steps at Γ, and r²SCAN at one other k-point lined up the sheet and the film's middle by the potentials at their atoms. The insulator's edges are medians over 6 cells of the glass alone, which PET-MAD quenched and r²SCAN relaxed. They are from PBE0 with 1/ε∞ of exact exchange, in one snapshot of PET-MAD's zero-point and 300 K vibrations. The sheet is cut from the 2H crystal, as r²SCAN+rVV10 relaxes that. Its edges are the free sheet's in HSE06, each moved as spin–orbit coupling moves r²SCAN's. The code is our DFT code, but for the crystal, the spin–orbit shifts and the glass's ε∞, which are VASP's.", "check_against_measurements": {"summary": "This method failed its check, against 20 barriers for holes by photoemission on MoS₂ and WS₂ of one or more layers. A change of insulator was 1.31 eV off (root mean square), where 0.5 was allowed and predicting no change gives 1.28. The values were 1.0 eV off, and the worst, one each of TiO₂ and ZnO, 2.5 eV. Three changes of channel on silica were 0.95 eV off, against 0.57. Six conduction edges by internal photoemission were from 0.4 eV too low to 1.4 eV too high. These figures are from before hydrogen was tethered to the anions in the melt. The channel's gap, which the barrier for electrons subtracts, is unchecked, as are the density, the permittivity and the bonds.", "properties": {}}, "caveats": ["The barriers rest on the dipoles of the film's faces, which the potential and the assumed amount of hydrogen set, and the standard errors leave that out. The potential feels no long-range field, and nothing keeps a film unpolarised. So a stack's barriers are for the film's middle, between faces whose own can differ by 2 eV. An insulator that is grown on a sheet may meet it quite differently, and its screening of the sheet's gap isn't included.", "A stack has a gap if r²SCAN gives it over 0.3 eV at its one k-point. The others are averaged in, and the mean is unsound if they are the majority.", "By our own rule, a cell is partly crystallised if its cations' strongest Bragg peak is over half a perfect crystal's. Glassy ones have 0.15 to 0.4 of it, and some lie between.", "The hybrid's gaps of these glasses can miss those of real films by about 2 eV either way. Silica's is 9.9 eV against a measured 8.9 (Afanas'ev and Stesmans, 2000).", "The quick quench leaves defects in some films, such as molecules of water, or silicon with under four anions."], "this_stack": {"electron_barrier_ev": 2.205, "hole_barrier_ev": 0.238, "r2scan_gap_at_one_k_point_ev": 0.748}, "mean_of_all_stacks": {"electron_barrier_ev": null, "hole_barrier_ev": null, "percent_with_a_gap": 31.25}, "partly_crystallised": false, "strongest_bragg_peak_of_the_cations": 0.14, "closest_pair_across_without_hydrogen": {"atoms": "S–O", "angstrom": 2.81}, "hydrogens_on_no_anion": 0, "oxygens_with_two_or_more_hydrogens": 0, "silicons_with_under_four_anions": 1, "quench_ps": 15.0, "structure_from_learned_potential": {"lattice_angstrom": [[11.0, 0.0, 0.0], [-5.5, 9.526, 0.0], [0.0, 0.0, 26.178]], "sites_fractional": [["Mo", 0.1713, 0.668, 0.0659], ["S", 0.8406, 0.3343, 0.0061], ["S", 0.8376, 0.3348, 0.1251], ["Mo", 0.3368, 0.9993, 0.0649], ["S", 0.0056, 0.6688, 0.0063], ["S", 0.0038, 0.6674, 0.1251], ["Mo", 0.1725, 0.1684, 0.067], ["S", 0.8387, 0.8359, 0.0067], ["S", 0.8369, 0.8323, 0.1257], ["Mo", 0.3385, 0.5001, 0.0658], ["S", 0.0055, 0.1675, 0.008], ["S", 0.0054, 0.1694, 0.1267], ["Mo", 0.5018, 0.8321, 0.0668], ["S", 0.1721, 0.5007, 0.0066], ["S", 0.1733, 0.5026, 0.1256], ["Mo", 0.505, 0.3337, 0.0645], ["S", 0.1692, 0.0023, 0.0073], ["S", 0.1716, 0.0003, 0.1251], ["Mo", 0.6716, 0.6666, 0.0652], ["S", 0.3364, 0.333, 0.0063], ["S", 0.3414, 0.3352, 0.1251], ["Mo", 0.8377, 0.0003, 0.0673], ["S", 0.504, 0.6672, 0.0064], ["S", 0.5053, 0.6656, 0.125], ["Mo", 0.6725, 0.1669, 0.0649], ["S", 0.3376, 0.8323, 0.0065], ["S", 0.3357, 0.8348, 0.1254], ["Mo", 0.8388, 0.5012, 0.0652], ["S", 0.5045, 0.1659, 0.0052], ["S", 0.5077, 0.1675, 0.1222], ["Mo", 0.004, 0.8338, 0.0661], ["S", 0.672, 0.4993, 0.0053], ["S", 0.6715, 0.4998, 0.1243], ["Mo", 0.0063, 0.3352, 0.0665], ["S", 0.6687, 0.997, 0.0081], ["S", 0.6697, 0.0009, 0.1257], ["N", 0.1598, 0.5294, 0.6533], ["O", 0.9939, 0.0014, 0.6284], ["O", 0.0106, 0.1857, 0.7405], ["Mg", 0.4245, 0.369, 0.5679], ["Si", 0.2209, 0.4259, 0.6259], ["O", 0.7013, 0.7183, 0.6614], ["Si", 0.2845, 0.9638, 0.3541], ["N", 0.7975, 0.1695, 0.8207], ["N", 0.8625, 0.8829, 0.441], ["Mg", 0.0862, 0.514, 0.2941], ["Mg", 0.179, 0.517, 0.8373], ["N", 0.3705, 0.9847, 0.7996], ["Mg", 0.7458, 0.2961, 0.2868], ["O", 0.0329, 0.6466, 0.2676], ["Mg", 0.0533, 0.1331, 0.574], ["Mg", 0.9043, 0.9155, 0.2807], ["Mg", 0.7649, 0.8905, 0.3755], ["O", 0.266, 0.727, 0.84], ["O", 0.5201, 0.4809, 0.5075], ["O", 0.2394, 0.6939, 0.4269], ["N", 0.0716, 0.9129, 0.2548], ["O", 0.2603, 0.1826, 0.5662], ["Mg", 0.6716, 0.9659, 0.2641], ["O", 0.6172, 0.1043, 0.2881], ["Mg", 0.3025, 0.7068, 0.7025], ["O", 0.8007, 0.7369, 0.3305], ["O", 0.9817, 0.4699, 0.8165], ["Si", 0.9969, 0.0154, 0.4745], ["O", 0.1522, 0.7445, 0.7156], ["O", 0.8454, 0.3126, 0.7378], ["Mg", 0.9864, 0.2108, 0.2372], ["Si", 0.7913, 0.0313, 0.8506], ["N", 0.2519, 0.9299, 0.8995], ["Mg", 0.5268, 0.5485, 0.6507], ["Si", 0.0922, 0.6756, 0.406], ["O", 0.6358, 0.0886, 0.5109], ["Mg", 0.0793, 0.189, 0.8092], ["Si", 0.5993, 0.9798, 0.6479], ["O", 0.4482, 0.3115, 0.8653], ["O", 0.0446, 0.5405, 0.365], ["Mg", 0.0168, 0.6364, 0.7734], ["O", 0.0992, 0.3324, 0.5814], ["N", 0.9308, 0.1085, 0.5079], ["N", 0.4018, 0.1578, 0.2281], ["O", 0.9209, 0.0084, 0.8304], ["Mg", 0.4566, 0.9725, 0.5542], ["O", 0.2076, 0.3105, 0.6691], ["O", 0.4383, 0.7815, 0.5339], ["O", 0.7031, 0.3656, 0.8167], ["Mg", 0.2644, 0.6509, 0.495], ["O", 0.935, 0.3218, 0.283], ["Si", 0.2744, 0.401, 0.3133], ["Mg", 0.2699, 0.3233, 0.4344], ["Mg", 0.6215, 0.5541, 0.3504], ["O", 0.4342, 0.4291, 0.3219], ["Si", 0.5827, 0.4494, 0.4553], ["N", 0.9061, 0.3744, 0.5136], ["O", 0.789, 0.2095, 0.3944], ["Mg", 0.7715, 0.5423, 0.6039], ["Mg", 0.8106, 0.1911, 0.4699], ["Mg", 0.0843, 0.3759, 0.715], ["Mg", 0.7327, 0.3435, 0.6872], ["Mg", 0.4589, 0.1865, 0.6564], ["Mg", 0.4651, 0.8613, 0.8092], ["O", 0.6741, 0.978, 0.703], ["N", 0.6832, 0.3723, 0.4644], ["O", 0.7184, 0.6275, 0.8884], ["Mg", 0.3187, 0.6907, 0.5974], ["Si", 0.3964, 0.5653, 0.7655], ["O", 0.2879, 0.248, 0.7895], ["O", 0.8493, 0.0185, 0.2367], ["Mg", 0.6514, 0.791, 0.7241], ["Si", 0.3464, 0.3634, 0.8387], ["Si", 0.1348, 0.8154, 0.272], ["O", 0.2437, 0.9324, 0.5902], ["N", 0.3799, 0.5234, 0.5976], ["Si", 0.8514, 0.4836, 0.4897], ["Mg", 0.5293, 0.154, 0.4614], ["Mg", 0.3502, 0.2951, 0.7184], ["O", 0.442, 0.8326, 0.6481], ["Mg", 0.1086, 0.1125, 0.3698], ["Mg", 0.415, 0.762, 0.3026], ["O", 0.8466, 0.4138, 0.6224], ["N", 0.5841, 0.1207, 0.6297], ["Mg", 0.8141, 0.1217, 0.7449], ["O", 0.2822, 0.5592, 0.3111], ["O", 0.2316, 0.4626, 0.4679], ["O", 0.271, 0.0956, 0.6882], ["O", 0.9261, 0.0421, 0.3391], ["O", 0.3601, 0.0518, 0.5067], ["Mg", 0.5986, 0.0506, 0.3609], ["Mg", 0.8104, 0.4091, 0.3914], ["O", 0.2268, 0.5061, 0.7624], ["O", 0.1944, 0.3425, 0.8584], ["Mg", 0.2141, 0.9379, 0.744], ["Mg", 0.0451, 0.7492, 0.557], ["Mg", 0.7348, 0.2355, 0.5745], ["Mg", 0.0166, 0.4634, 0.5817], ["Mg", 0.2237, 0.9884, 0.4473], ["Mg", 0.8602, 0.7322, 0.7013], ["N", 0.7457, 0.7113, 0.7712], ["N", 0.0678, 0.9302, 0.5182], ["O", 0.8431, 0.5926, 0.5329], ["O", 0.7083, 0.7748, 0.5457], ["Mg", 0.9038, 0.7558, 0.3992], ["Mg", 0.2208, 0.1179, 0.2611], ["Mg", 0.6446, 0.4308, 0.8788], ["O", 0.2636, 0.1004, 0.3343], ["Si", 0.8314, 0.3292, 0.8018], ["N", 0.1485, 0.1209, 0.4434], ["Mg", 0.5095, 0.6453, 0.5392], ["O", 0.0848, 0.8119, 0.8131], ["N", 0.1989, 0.2997, 0.258], ["N", 0.2918, 0.8718, 0.3011], ["O", 0.8534, 0.5516, 0.7188], ["Mg", 0.4731, 0.1987, 0.7991], ["O", 0.4587, 0.7332, 0.7517], ["Mg", 0.4651, 0.2628, 0.3522], ["Mg", 0.7115, 0.9533, 0.5294], ["O", 0.7052, 0.9765, 0.604], ["Mg", 0.9374, 0.8616, 0.7949], ["O", 0.671, 0.6004, 0.4257], ["O", 0.8202, 0.054, 0.912], ["Mg", 0.1132, 0.9145, 0.6481], ["N", 0.4836, 0.842, 0.2331], ["O", 0.4522, 0.5049, 0.7197], ["N", 0.7035, 0.4237, 0.3288], ["O", 0.0238, 0.9119, 0.7241], ["Si", 0.2423, 0.8653, 0.8395], ["Mg", 0.2031, 0.5124, 0.3954], ["O", 0.5656, 0.4019, 0.6216], ["N", 0.1262, 0.8408, 0.3864], ["O", 0.5986, 0.8747, 0.3419], ["N", 0.9401, 0.6036, 0.4405], ["Mg", 0.0106, 0.5964, 0.6682], ["Mg", 0.0758, 0.0995, 0.6922], ["O", 0.545, 0.3027, 0.7261], ["Mg", 0.7944, 0.7251, 0.4928], ["N", 0.4427, 0.5375, 0.8234], ["O", 0.4523, 0.3416, 0.4198], ["Mg", 0.7994, 0.8633, 0.6114], ["O", 0.1504, 0.647, 0.553], ["N", 0.1662, 0.3254, 0.3644], ["O", 0.6421, 0.8865, 0.8381], ["Mg", 0.6424, 0.703, 0.8366], ["Mg", 0.4475, 0.0021, 0.2452], ["Si", 0.2299, 0.0303, 0.5457], ["Mg", 0.8524, 0.6066, 0.2978], ["Mg", 0.9461, 0.2281, 0.3489], ["O", 0.9575, 0.7175, 0.628], ["Mg", 0.6754, 0.5008, 0.7587], ["Mg", 0.068, 0.3283, 0.5065], ["N", 0.4281, 0.0556, 0.3927], ["H", 0.3749, 0.1513, 0.1908], ["H", 0.4831, 0.258, 0.2309], ["H", 0.2629, 0.3475, 0.2272], ["H", 0.4749, 0.7827, 0.2024], ["H", 0.7701, 0.0916, 0.9298], ["H", 0.1763, 0.8757, 0.9255], ["H", 0.7548, 0.6719, 0.9208], ["H", 0.2925, 0.0341, 0.9042]]}, "structure_after_r2scan": {"lattice_angstrom": [[11.0, 0.0, 0.0], [-5.5, 9.526, 0.0], [0.0, 0.0, 26.178]], "sites_fractional": [["Mo", 0.1761, 0.6429, 0.0658], ["S", 0.8445, 0.3093, 0.0065], ["S", 0.8433, 0.3086, 0.126], ["Mo", 0.343, 0.9748, 0.0657], ["S", 0.0094, 0.644, 0.0066], ["S", 0.0097, 0.6419, 0.1263], ["Mo", 0.1771, 0.1438, 0.0677], ["S", 0.8439, 0.8105, 0.0074], ["S", 0.8426, 0.8088, 0.1271], ["Mo", 0.3437, 0.4765, 0.0662], ["S", 0.0108, 0.1419, 0.0077], ["S", 0.01, 0.1441, 0.1273], ["Mo", 0.5087, 0.8087, 0.0671], ["S", 0.177, 0.4759, 0.0064], ["S", 0.1772, 0.4772, 0.126], ["Mo", 0.5102, 0.3083, 0.066], ["S", 0.1752, 0.9776, 0.0084], ["S", 0.1783, 0.9763, 0.1267], ["Mo", 0.6769, 0.6425, 0.0665], ["S", 0.3424, 0.3085, 0.0068], ["S", 0.3452, 0.3116, 0.126], ["Mo", 0.843, 0.976, 0.0674], ["S", 0.5103, 0.6431, 0.0068], ["S", 0.5101, 0.6421, 0.1263], ["Mo", 0.6775, 0.1407, 0.0658], ["S", 0.3433, 0.8088, 0.006], ["S", 0.3406, 0.8087, 0.1257], ["Mo", 0.8433, 0.4758, 0.0663], ["S", 0.5103, 0.1414, 0.0058], ["S", 0.512, 0.1396, 0.1243], ["Mo", 0.0096, 0.8095, 0.0673], ["S", 0.6763, 0.475, 0.0065], ["S", 0.6767, 0.475, 0.126], ["Mo", 0.0109, 0.3094, 0.0664], ["S", 0.6749, 0.9718, 0.0077], ["S", 0.6758, 0.9753, 0.1268], ["N", 0.1583, 0.5335, 0.6546], ["O", 0.9903, 0.0052, 0.6288], ["O", 0.0085, 0.1891, 0.7418], ["Mg", 0.4182, 0.3716, 0.5667], ["Si", 0.2178, 0.4297, 0.6264], ["O", 0.6989, 0.7213, 0.6606], ["Si", 0.2829, 0.967, 0.3529], ["N", 0.7968, 0.1761, 0.8215], ["N", 0.8613, 0.8883, 0.4381], ["Mg", 0.0827, 0.5179, 0.2942], ["Mg", 0.1746, 0.5234, 0.8372], ["N", 0.3695, 0.9884, 0.8006], ["Mg", 0.7441, 0.2992, 0.2866], ["O", 0.0302, 0.6513, 0.2673], ["Mg", 0.0475, 0.1355, 0.5739], ["Mg", 0.9055, 0.9179, 0.2779], ["Mg", 0.7669, 0.8979, 0.3726], ["O", 0.2666, 0.7322, 0.8417], ["O", 0.514, 0.4832, 0.506], ["O", 0.2358, 0.698, 0.4272], ["N", 0.0744, 0.919, 0.2502], ["O", 0.254, 0.1849, 0.565], ["Mg", 0.6717, 0.9689, 0.2642], ["O", 0.6191, 0.1073, 0.2879], ["Mg", 0.3008, 0.7087, 0.7043], ["O", 0.8001, 0.7423, 0.3276], ["O", 0.9785, 0.4765, 0.8176], ["Si", 0.9932, 0.0202, 0.473], ["O", 0.1497, 0.7449, 0.7183], ["O", 0.8457, 0.3202, 0.7389], ["Mg", 0.9832, 0.2065, 0.2431], ["Si", 0.7911, 0.0412, 0.8534], ["N", 0.242, 0.9332, 0.9002], ["Mg", 0.5232, 0.5523, 0.6497], ["Si", 0.089, 0.6786, 0.4054], ["O", 0.6313, 0.0912, 0.5095], ["Mg", 0.0784, 0.1966, 0.8108], ["Si", 0.5947, 0.9818, 0.6468], ["O", 0.4413, 0.3083, 0.8683], ["O", 0.0429, 0.5419, 0.3652], ["Mg", 0.0069, 0.6412, 0.7745], ["O", 0.0944, 0.3352, 0.5827], ["N", 0.9275, 0.1122, 0.5073], ["N", 0.4221, 0.1828, 0.2318], ["O", 0.9213, 0.0163, 0.8349], ["Mg", 0.4533, 0.9788, 0.5543], ["O", 0.2082, 0.3163, 0.6701], ["O", 0.4368, 0.7863, 0.534], ["O", 0.6986, 0.3679, 0.8171], ["Mg", 0.262, 0.6561, 0.4955], ["O", 0.9329, 0.3252, 0.2835], ["Si", 0.2731, 0.4062, 0.3121], ["Mg", 0.2689, 0.3275, 0.4347], ["Mg", 0.6182, 0.558, 0.3493], ["O", 0.4325, 0.4342, 0.3201], ["Si", 0.5802, 0.4537, 0.4543], ["N", 0.9016, 0.3776, 0.5142], ["O", 0.7861, 0.2135, 0.3942], ["Mg", 0.7691, 0.5464, 0.6041], ["Mg", 0.8072, 0.1947, 0.4698], ["Mg", 0.0867, 0.3806, 0.7161], ["Mg", 0.7342, 0.3569, 0.6901], ["Mg", 0.4586, 0.1919, 0.6549], ["Mg", 0.4665, 0.8677, 0.811], ["O", 0.6711, 0.9867, 0.7026], ["N", 0.68, 0.3762, 0.4638], ["O", 0.7149, 0.6322, 0.8906], ["Mg", 0.3168, 0.6943, 0.5981], ["Si", 0.4015, 0.5688, 0.7668], ["O", 0.2863, 0.2522, 0.7901], ["O", 0.8453, 0.0164, 0.2331], ["Mg", 0.6499, 0.7989, 0.7226], ["Si", 0.3464, 0.3655, 0.8398], ["Si", 0.1336, 0.8202, 0.2708], ["O", 0.2376, 0.9348, 0.5888], ["N", 0.3754, 0.5264, 0.597], ["Si", 0.8479, 0.487, 0.4897], ["Mg", 0.5252, 0.1571, 0.4607], ["Mg", 0.3496, 0.2975, 0.7185], ["O", 0.4409, 0.8309, 0.6499], ["Mg", 0.108, 0.1174, 0.3678], ["Mg", 0.4125, 0.7665, 0.3002], ["O", 0.8418, 0.4171, 0.6236], ["N", 0.5714, 0.1149, 0.625], ["Mg", 0.8119, 0.1277, 0.7455], ["O", 0.28, 0.5635, 0.3074], ["O", 0.228, 0.466, 0.4683], ["O", 0.2712, 0.0998, 0.6879], ["O", 0.9272, 0.0521, 0.3345], ["O", 0.3557, 0.0563, 0.5056], ["Mg", 0.5972, 0.0535, 0.3606], ["Mg", 0.8067, 0.4144, 0.3912], ["O", 0.2313, 0.507, 0.7645], ["O", 0.1971, 0.3525, 0.8593], ["Mg", 0.2155, 0.9429, 0.744], ["Mg", 0.0441, 0.7534, 0.5572], ["Mg", 0.7306, 0.2389, 0.574], ["Mg", 0.0123, 0.4665, 0.5826], ["Mg", 0.2165, 0.9877, 0.4465], ["Mg", 0.8607, 0.7414, 0.701], ["N", 0.7474, 0.7259, 0.7707], ["N", 0.0627, 0.9318, 0.5164], ["O", 0.8401, 0.5962, 0.5329], ["O", 0.7063, 0.7782, 0.5443], ["Mg", 0.8984, 0.7555, 0.3974], ["Mg", 0.2266, 0.124, 0.2588], ["Mg", 0.6377, 0.4382, 0.8758], ["O", 0.2618, 0.1029, 0.3325], ["Si", 0.8288, 0.3351, 0.8025], ["N", 0.1456, 0.1245, 0.4417], ["Mg", 0.5071, 0.649, 0.5385], ["O", 0.0816, 0.8162, 0.8149], ["N", 0.1964, 0.3003, 0.2575], ["N", 0.2919, 0.8779, 0.299], ["O", 0.847, 0.5582, 0.7193], ["Mg", 0.4751, 0.2028, 0.7989], ["O", 0.4601, 0.7367, 0.7542], ["Mg", 0.4617, 0.2659, 0.3517], ["Mg", 0.7047, 0.9554, 0.5287], ["O", 0.7017, 0.9772, 0.6037], ["Mg", 0.9386, 0.8736, 0.7948], ["O", 0.6701, 0.604, 0.4242], ["O", 0.8184, 0.0763, 0.915], ["Mg", 0.1127, 0.9211, 0.6475], ["N", 0.4851, 0.8513, 0.23], ["O", 0.4583, 0.5101, 0.7203], ["N", 0.7009, 0.4274, 0.3276], ["O", 0.0261, 0.9185, 0.7246], ["Si", 0.2401, 0.8689, 0.8399], ["Mg", 0.2001, 0.5161, 0.3964], ["O", 0.5609, 0.4048, 0.6206], ["N", 0.1234, 0.8425, 0.3839], ["O", 0.5976, 0.878, 0.3395], ["N", 0.937, 0.6071, 0.44], ["Mg", 0.0098, 0.6016, 0.6694], ["Mg", 0.0746, 0.1044, 0.6925], ["O", 0.5438, 0.307, 0.7259], ["Mg", 0.7977, 0.7333, 0.4918], ["N", 0.4553, 0.5363, 0.8228], ["O", 0.4509, 0.3473, 0.4179], ["Mg", 0.7968, 0.8659, 0.6102], ["O", 0.1476, 0.6495, 0.5537], ["N", 0.1665, 0.3326, 0.3637], ["O", 0.6421, 0.8943, 0.8434], ["Mg", 0.6477, 0.7145, 0.8374], ["Mg", 0.451, 0.0131, 0.2448], ["Si", 0.2245, 0.033, 0.5443], ["Mg", 0.8453, 0.6083, 0.2941], ["Mg", 0.9461, 0.2369, 0.3505], ["O", 0.957, 0.7221, 0.6287], ["Mg", 0.6612, 0.5139, 0.756], ["Mg", 0.0644, 0.3324, 0.5073], ["N", 0.4266, 0.0589, 0.3913], ["H", 0.4281, 0.2155, 0.1953], ["H", 0.4905, 0.2739, 0.2502], ["H", 0.2576, 0.3505, 0.2264], ["H", 0.4772, 0.7875, 0.2009], ["H", 0.8095, 0.1558, 0.9247], ["H", 0.1476, 0.8953, 0.9173], ["H", 0.7787, 0.6854, 0.9175], ["H", 0.2948, 0.0392, 0.9035]]}, "definitions": "The barrier for holes is the channel's valence edge less the insulator's, and that for electrons is the insulator's conduction edge less the channel's. By our own rule, the glass's valence edge passes over one filled level for every 20 anions, which in oxides usually puts it 0.2 to 0.7 eV under the highest, and with nitrogen can put it further. Its conduction edge passes over up to as many empty levels that are spread over fewer than ten atoms.", "notes_on_the_results": {"why_null": "Most of this design's stacks have no gap, so charge can cross their interfaces and pin the line-up. The mean barriers are left null, as are those of each stack with no gap."}, "run_times": ["r²SCAN and HSE06 on the channel in our DFT code, 2 runs (3 to 12 atoms): 8 to 30 s each on 16 vCPUs (AMD EPYC, Intel Xeon).", "melt, quench and vibrations of the glass with PET-MAD, 6 runs (133 atoms): 2,337 to 3,149 s each on 4 vCPUs (AMD EPYC).", "r²SCAN relaxation of the glass in our DFT code, 6 runs (133 atoms): 149 to 361 s each on 16 vCPUs (AMD EPYC, Intel Xeon).", "levels of the glass in our DFT code, once with HSE06 and twice with dielectric-dependent PBE0, 6 runs (133 atoms): 225 to 472 s each on 16 vCPUs (AMD EPYC, Intel Xeon).", "melt and quench of the film with PET-MAD, 16 runs (161 atoms): 2,232 to 3,647 s each on 4 vCPUs (AMD EPYC).", "relaxation of the sheet on the film with PET-MAD and D3, 16 runs (197 atoms): 511 to 706 s each on 4 vCPUs (AMD EPYC).", "r²SCAN+rVV10 relaxation of the stack in our DFT code, 16 runs (197 atoms): 86 to 236 s each on 16 vCPUs (AMD EPYC, Intel Xeon)."]}